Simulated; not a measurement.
{"material": "amorphous SiO₂/largely crystalline HfO₂ with an oxide layer of 50% Lu and 50% Tl", "family": "dipole layers between amorphous silica and largely crystalline hafnia", "design": {"dopant": "Tl", "codopant": "Lu", "share": 50}, "added_cations_1e14_per_cm2": {"Lu": 3.63, "Tl": 3.63}, "method": "Learned potentials made this structure. NEP89 quenched the two films, and PET-MAD relaxed them, and then, with every mass set to 25 u, melted the middle of the stack at 5000 K, held it at 3200 K for 4.5 ps, cooled it to 1400 K in 9 ps and then to 100 K, and relaxed it. r²SCAN at 500 eV (PAW, Γ point, dipole correction) then relaxed it for up to 12 steps, towards 0.12 eV/Å. Atoms tagged 0 stayed where the potentials put them, and those tagged 2 moved as one body. The undoped stacks' and crystalline oxides' values were calculated beforehand in the DFT code, with the same PAW files. A threshold shift is the vacuum step of a blank, which is the same stack with a layer of HfO₂, less this stack's.", "check_against_measurements": "This method missed its check: for six elements, differences between mean shifts were 0.32 V off, where 0.25 was allowed and predicting no change gives 0.44. That supports a large change's direction, and not its size. The other quantities are unchecked. No measured shift was compared for Lu. No measured shift was compared for Tl.", "limits": "There is no silicon channel, gate metal or fixed charge, and the layer was put at the interface by hand. The potentials have no explicit long-range electrostatics. PET-MAD's energies favour large dipoles more than r²SCAN's do, so it probably exaggerates differences between layers. The slab's free faces can set its gap. The melt's height is fixed by an assumed volume for each oxide, which the added thickness mostly repeats.", "note": "This is one small glass. Its step scatters from glass to glass by 0.6 to 1.2 V, depending on the layer, so only the mean of many is a prediction. A state's shares are as the DFT code divides it among the atoms, and another division would give other shares.", "zero_of_the_shifts": "The blank only adds HfO₂ to HfO₂, which should shift nothing, yet its vacuum step lies 0.26 ± 0.05 V from that of the stack with no layer, for an unknown cause. So the zero of these shifts is unsure by about that much, and those from the blank were mostly more negative than the measured ones.", "threshold_shift_of_all_cells_V": {"mean": -0.734, "standard_error": 0.084, "cells": 125, "mean_from_the_stack_with_no_layer": -0.454}, "r2SCAN": {"vacuum_step_hafnia_less_silica_eV": -2.053, "slab_gap_eV": 3.791, "highest_filled_state_shares": {"O": 0.52, "Si": 0.02, "Hf": 0.01, "Tl": 0.43, "Lu": 0.01}, "lowest_empty_state_shares": {"O": 0.39, "Si": 0.0, "Hf": 0.6, "Tl": 0.01, "Lu": 0.0}, "threshold_shift_V": 0.758, "largest_force_left_eV_per_angstrom": 0.073, "dopants": {"Lu": {"effective_coordination_number": 5.27, "oxygen_bond_angstrom": 2.206, "share_of_its_oxygens_on_Si": 0.68, "share_of_its_oxygens_on_Hf": 0.37}, "Tl": {"effective_coordination_number": 5.04, "oxygen_bond_angstrom": 2.783, "share_of_its_oxygens_on_Si": 0.67, "share_of_its_oxygens_on_Hf": 0.52}}, "Si_O_Si_bridges": 40, "oxygens_on_one_Si": 16, "O_O_bonds": 0}, "structure_from_the_learned_potentials": {"cell_angstrom": [10.5, 10.5, 29.0], "elements": "O O Si O O O O Si O O O Si O O O Si O Si Si O O O O O O O Si O Si Si O O O Si O O Si O Si O Si O O O O Si O O Si O Si O O O O Si O O Si O O Si Si O O Si Si O Si Si O O O O Hf O O O O O O O O O Hf Hf O Hf Hf O O Hf O Hf O O O Hf O Hf Hf O O O O O O Hf Hf O O O Hf Hf O O Hf O Hf O O Hf O O O Hf O O O O Hf Hf O Hf O O O Hf O O O O Hf Hf O O Tl Lu Tl O Tl Tl Lu O Lu Lu O O O O", "tags": "1000100110000110010010110010011010101111100110011111001110000100111100112212111222122212111221121121212122212211121212112222122111122211211121211111111111111111", "positions_angstrom": [[6.345, 9.093, 10.026], [10.329, 9.98, 5.584], [3.38, 1.358, 6.287], [6.757, 5.049, 8.481], [5.348, 7.005, 13.547], [6.169, 8.656, 5.784], [4.841, 9.188, 7.966], [0.493, 1.348, 15.176], [2.321, 7.624, 11.472], [3.032, 5.545, 5.359], [8.821, 7.913, 5.66], [7.364, 7.682, 6.328], [7.902, 3.769, 6.512], [8.482, 7.458, 10.294], [2.992, 2.174, 10.495], [0.332, 0.782, 6.403], [10.494, 8.426, 7.693], [4.074, 2.117, 9.338], [10.331, 9.633, 8.782], [9.469, 2.91, 8.508], [8.929, 4.84, 10.361], [4.723, 3.605, 9.108], [5.009, 5.946, 10.38], [5.223, 0.921, 9.633], [10.488, 4.592, 6.804], [1.016, 7.548, 5.394], [10.059, 3.762, 9.823], [3.54, 8.05, 6.022], [9.413, 3.357, 6.948], [2.157, 9.086, 10.887], [1.777, 5.085, 12.811], [0.295, 0.471, 8.006], [0.069, 2.934, 11.094], [10.304, 8.426, 6.062], [7.548, 6.184, 12.259], [1.853, 0.997, 5.967], [6.754, 6.142, 13.658], [3.17, 9.018, 14.009], [2.372, 10.304, 13.527], [5.559, 2.192, 13.334], [0.469, 5.843, 13.35], [9.912, 2.078, 6.08], [6.963, 6.157, 6.024], [6.308, 3.784, 11.131], [0.832, 4.659, 9.278], [3.625, 4.202, 6.125], [1.872, 6.428, 7.525], [7.236, 9.591, 14.049], [7.716, 8.502, 9.354], [0.864, 9.287, 9.943], [5.742, 4.66, 9.769], [10.123, 6.421, 12.095], [3.558, 1.579, 7.894], [3.666, 2.724, 5.436], [3.171, 1.239, 13.546], [4.968, 9.822, 9.448], [1.793, 10.207, 12.044], [4.324, 0.111, 5.82], [2.386, 6.914, 6.041], [5.187, 4.408, 6.493], [7.48, 7.823, 7.927], [8.786, 6.197, 11.235], [4.714, 9.126, 6.365], [2.556, 3.998, 7.349], [9.486, 8.41, 16.13], [5.543, 3.647, 12.578], [4.475, 1.692, 14.49], [8.738, 5.184, 17.415], [6.7, 4.818, 6.87], [1.29, 4.928, 7.761], [6.25, 4.58, 13.743], [8.778, 9.747, 9.253], [6.497, 5.593, 23.576], [1.247, 8.347, 21.816], [8.19, 9.848, 15.715], [1.239, 5.619, 21.625], [4.002, 4.102, 12.461], [1.379, 1.748, 16.47], [9.996, 4.942, 14.354], [4.751, 8.349, 21.804], [4.75, 0.374, 21.619], [6.498, 0.343, 23.572], [3.414, 8.099, 16.477], [2.995, 5.594, 23.57], [10.0, 9.467, 22.113], [8.246, 1.63, 23.209], [2.938, 4.334, 20.05], [8.246, 6.879, 23.206], [1.188, 0.442, 19.463], [6.539, 1.739, 19.21], [1.559, 4.331, 17.675], [4.747, 1.632, 23.203], [4.746, 3.097, 21.814], [4.824, 0.741, 19.574], [8.037, 7.45, 18.719], [9.997, 8.031, 23.641], [10.219, 6.815, 19.65], [8.31, 0.755, 19.553], [6.495, 8.034, 23.628], [4.576, 5.406, 19.419], [4.747, 6.884, 23.198], [9.976, 4.33, 19.98], [6.495, 2.784, 23.637], [4.44, 4.226, 17.814], [1.243, 3.094, 21.813], [9.994, 5.59, 23.576], [8.253, 8.344, 21.816], [9.476, 6.207, 15.869], [9.992, 4.214, 22.106], [9.994, 2.782, 23.634], [2.75, 6.729, 19.254], [2.997, 9.767, 20.018], [6.512, 8.664, 18.356], [2.994, 4.215, 22.106], [10.088, 1.587, 19.229], [3.0, 8.033, 23.627], [9.936, 8.293, 18.362], [10.0, 0.341, 23.585], [8.456, 5.538, 19.413], [8.275, 10.038, 17.947], [2.994, 2.783, 23.633], [3.0, 9.466, 22.102], [8.253, 0.368, 21.628], [4.748, 5.619, 21.621], [7.689, 6.485, 14.922], [1.245, 1.63, 23.205], [3.002, 0.342, 23.57], [3.002, 1.616, 18.902], [1.149, 10.359, 14.661], [6.538, 4.803, 19.827], [2.817, 2.922, 17.326], [6.497, 4.215, 22.108], [8.244, 3.09, 21.813], [1.244, 6.881, 23.205], [1.296, 9.422, 18.003], [3.925, 2.819, 15.529], [8.244, 5.618, 21.624], [1.206, 5.379, 19.346], [10.024, 9.648, 19.971], [6.542, 9.815, 20.041], [1.242, 0.372, 21.624], [0.526, 6.912, 17.218], [6.504, 9.466, 22.103], [3.299, 8.43, 18.417], [9.439, 0.942, 15.479], [6.587, 8.738, 16.413], [3.537, 5.448, 15.322], [3.756, 6.26, 12.004], [6.677, 3.323, 16.888], [0.678, 2.282, 13.882], [7.722, 0.224, 11.957], [8.921, 2.978, 13.165], [1.981, 2.925, 12.168], [0.742, 7.018, 14.44], [5.192, 8.892, 14.833], [1.463, 8.439, 15.75], [5.062, 0.453, 15.268], [5.117, 7.282, 18.727], [4.786, 9.91, 18.139], [3.606, 9.467, 10.23]]}, "structure_after_r2SCAN": {"cell_angstrom": [10.5, 10.5, 29.0], "elements": "O O Si O O O O Si O O O Si O O O Si O Si Si O O O O O O O Si O Si Si O O O Si O O Si O Si O Si O O O O Si O O Si O Si O O O O Si O O Si O O Si Si O O Si Si O Si Si O O O O Hf O O O O O O O O O Hf Hf O Hf Hf O O Hf O Hf O O O Hf O Hf Hf O O O O O O Hf Hf O O O Hf Hf O O Hf O Hf O O Hf O O O Hf O O O O Hf Hf O Hf O O O Hf O O O O Hf Hf O O Tl Lu Tl O Tl Tl Lu O Lu Lu O O O O", "tags": "1000100110000110010010110010011010101111100110011111001110000100111100112212111222122212111221121121212122212211121212112222122111122211211121211111111111111111", "positions_angstrom": [[6.349, 9.076, 10.029], [10.329, 9.98, 5.584], [3.38, 1.358, 6.287], [6.757, 5.049, 8.481], [5.562, 6.908, 13.533], [6.169, 8.656, 5.784], [4.841, 9.188, 7.966], [0.856, 1.295, 15.244], [2.401, 7.598, 11.364], [3.032, 5.545, 5.359], [8.821, 7.913, 5.66], [7.364, 7.682, 6.328], [7.902, 3.769, 6.512], [8.494, 7.43, 10.236], [3.067, 2.114, 10.489], [0.332, 0.782, 6.403], [10.494, 8.426, 7.693], [4.122, 2.101, 9.314], [10.331, 9.633, 8.782], [9.469, 2.91, 8.508], [8.997, 4.804, 10.348], [4.723, 3.605, 9.108], [5.08, 5.937, 10.377], [5.294, 0.925, 9.586], [10.488, 4.592, 6.804], [1.016, 7.548, 5.394], [10.109, 3.719, 9.821], [3.54, 8.05, 6.022], [9.413, 3.357, 6.948], [2.187, 9.071, 10.836], [1.928, 5.085, 12.528], [0.295, 0.471, 8.006], [0.149, 2.889, 11.09], [10.304, 8.426, 6.062], [7.734, 6.141, 12.252], [1.853, 0.997, 5.967], [6.963, 6.052, 13.643], [3.454, 8.959, 13.792], [2.614, 10.259, 13.411], [5.782, 2.138, 13.188], [0.665, 5.888, 13.09], [9.912, 2.078, 6.08], [6.963, 6.157, 6.024], [6.417, 3.772, 11.061], [0.87, 4.624, 9.278], [3.625, 4.202, 6.125], [1.872, 6.428, 7.525], [7.563, 9.58, 13.838], [7.722, 8.497, 9.346], [0.874, 9.282, 9.93], [5.777, 4.641, 9.749], [10.279, 6.521, 11.904], [3.558, 1.579, 7.894], [3.666, 2.724, 5.436], [3.419, 1.178, 13.362], [4.994, 9.828, 9.43], [1.827, 10.15, 12.034], [4.324, 0.111, 5.82], [2.386, 6.914, 6.041], [5.187, 4.408, 6.493], [7.48, 7.823, 7.927], [8.895, 6.193, 11.158], [4.714, 9.126, 6.365], [2.556, 3.998, 7.349], [9.874, 8.299, 15.887], [5.714, 3.635, 12.527], [4.701, 1.621, 14.324], [9.167, 4.981, 17.178], [6.7, 4.818, 6.87], [1.29, 4.928, 7.761], [6.485, 4.484, 13.713], [8.777, 9.752, 9.256], [6.976, 5.504, 23.313], [1.726, 8.258, 21.553], [8.583, 9.742, 15.464], [1.718, 5.53, 21.361], [4.175, 4.092, 12.49], [1.74, 1.59, 16.581], [10.214, 4.956, 14.085], [5.23, 8.26, 21.541], [5.228, 0.284, 21.356], [6.976, 0.254, 23.309], [3.856, 8.017, 16.239], [3.473, 5.505, 23.307], [10.478, 9.378, 21.85], [8.724, 1.541, 22.946], [3.394, 4.24, 19.771], [8.725, 6.79, 22.943], [1.667, 0.366, 19.152], [7.031, 1.623, 18.914], [2.008, 4.304, 17.408], [5.226, 1.542, 22.94], [5.224, 3.008, 21.55], [5.323, 0.65, 19.324], [8.479, 7.278, 18.388], [10.476, 7.942, 23.378], [10.634, 6.737, 19.434], [8.794, 0.646, 19.298], [6.974, 7.945, 23.365], [5.047, 5.32, 19.164], [5.226, 6.794, 22.934], [10.461, 4.243, 19.721], [6.974, 2.695, 23.374], [4.911, 4.165, 17.552], [1.722, 3.005, 21.55], [10.473, 5.5, 23.313], [8.732, 8.254, 21.553], [9.797, 6.131, 15.675], [10.471, 4.124, 21.843], [10.472, 2.693, 23.371], [3.22, 6.64, 19.01], [3.445, 9.661, 19.765], [6.981, 8.556, 18.124], [3.472, 4.126, 21.843], [10.548, 1.496, 19.025], [3.479, 7.944, 23.364], [10.356, 8.21, 18.134], [10.479, 0.252, 23.322], [8.91, 5.41, 19.152], [8.757, 9.866, 17.735], [3.473, 2.694, 23.37], [3.479, 9.377, 21.839], [8.731, 0.279, 21.365], [5.227, 5.53, 21.358], [7.914, 6.38, 14.903], [1.724, 1.541, 22.942], [3.48, 0.253, 23.307], [3.505, 1.53, 18.746], [1.519, 10.336, 14.664], [7.0, 4.688, 19.593], [3.262, 2.87, 17.216], [6.976, 4.126, 21.844], [8.722, 3.001, 21.55], [1.723, 6.792, 22.942], [1.753, 9.293, 17.75], [4.159, 2.742, 15.366], [8.723, 5.529, 21.361], [1.648, 5.34, 19.088], [10.504, 9.562, 19.72], [7.021, 9.71, 19.796], [1.721, 0.283, 21.361], [0.917, 6.799, 17.0], [6.982, 9.377, 21.839], [3.771, 8.347, 18.185], [9.797, 0.891, 15.492], [6.973, 8.738, 16.197], [3.702, 5.368, 15.231], [3.851, 6.27, 11.99], [7.139, 3.271, 16.529], [1.027, 2.313, 14.013], [7.598, 0.473, 11.716], [9.191, 2.853, 13.233], [2.117, 2.916, 12.136], [1.044, 6.99, 14.211], [5.494, 8.836, 14.675], [1.855, 8.334, 15.562], [5.281, 0.384, 15.103], [5.578, 7.185, 18.488], [5.254, 9.802, 17.918], [3.629, 9.53, 10.22]]}, "run_times": ["melt and quench of 2 cells with the learned potential PET-MAD, 64 runs (160 atoms): 1,968 to 5,215 s each on 4 vCPUs (AMD EPYC, Intel Xeon).", "r²SCAN relaxation, 125 runs (160 atoms): 128 to 1,288 s each on 16 vCPUs (AMD EPYC, Intel Xeon).", "HSE06 single point, 4 runs (160 atoms): 514 to 918 s each on 16 vCPUs (AMD EPYC, Intel Xeon)."]}